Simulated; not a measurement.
{"fragment": "CH3CH(CH3)OH", "formula": "C3H8O", "face": "Rh(111)", "about": "Part of a network of reactions for the thermal atomic layer deposition of Rh on itself. The slab was cut from the crystal at rev-vdW-DF2's lattice (a = 3.811 Å), and is 6.6 Å thick, with its lowest 50% of atoms held. In rev-vdW-DF2's tests of this slab with Cl, CO and an adatom, a finer k-mesh than the energies' moved an energy of adsorption by up to 0.01 eV (0.6%), a wider cell (where the site was the same) by 0.04 eV (2.1%), and more held layers by 0.06 eV (3.0%), where the percentages are of those energies' mean size. The clean slab has no moment in rev-vdW-DF2, but r²SCAN+rVV10 has a magnetic state that is 3 meV an atom lower, which isn't used.", "method": "Plane-wave PAW DFT. rev-vdW-DF2 made the structures and vibrations, from starts that learned potentials proposed, and r²SCAN+rVV10, optB88-vdW and RPBE are single points on those structures. optB88-vdW is close kin to rev-vdW-DF2, so their agreement shows little, and RPBE has no dispersion, so it binds large fragments too weakly. A star marks what is adsorbed. Each fragment is alone in its cell on a clean face, where a film that grows is crowded and rough. Energies are electronic, with no zero-point energy unless they say so. The slab is Rh64, with its lowest 32 atoms held, in a cell of 1.01 nm² by 25 Å, with a dipole correction. Its k-mesh is 2×2 shifted for structures and 3×3 shifted for energies, which are extrapolated from a Gaussian smearing of 0.2 eV. Each energy had a search for lower electronic states. rev-vdW-DF2's also tested for a magnet, and the other methods have spin only where it found one. Free molecules and solids were relaxed in rev-vdW-DF2 too, in cells and meshes of their own, and each method has one cutoff for them and the slab. Atoms count as bonded within 1.22 times the sum of their covalent radii plus 0.1 Å, and hollows of different stacking aren't told apart. Wavenumbers are with the slab held still, so by the reduced mass the stretch of a bond to one of its atoms is too low, by up to about half where that atom is much the lighter.", "search": "The learned potential PET-MAD relaxed 112 starts, which were made by docking it at random sites. It then tried 64 changes to the lowest. Another learned potential relaxed 144 more starts. DFT relaxed 5 of the proposed structures.", "known_errors": ["Against 9 binding energies of H, O and small molecules on Ru, Rh and Ir, derived from measurements, the mean absolute error was 0.33 eV (29% of the mean size) in rev-vdW-DF2, 0.49 (43%) in r²SCAN+rVV10, 0.33 (29%) in optB88-vdW and 0.29 (25%) in RPBE. In rev-vdW-DF2, all of them were too strong. RPBE's error is mostly that of NH₃ and two alkanes, which it binds too weakly or not at all. In rev-vdW-DF2, 7 differences between them of over 0.2 eV (0.61 on average) were 25% off, and 100% had the right sign. So rev-vdW-DF2 missed our pass mark (0.2 eV and 25%, with differences under 50% off and 85% right in sign). Trends between faces are barely tested. No measured case had a halogen, a precursor or a large ligand, or was on Mo or a compound.", "A random 75 early fragments were searched again, about three times as hard and from another seed. In rev-vdW-DF2 that found a state over 0.1 eV lower (3% of a mean formation energy) in 6 of them, by at most 0.8 eV. The larger ones among them had had about 50 to 65 starts on PET-MAD, where later ones have 112."], "adsorption_energy_eV": {"reaction": "CH3CH(CH3)OH(g) → CH3CH(CH3)OH*", "rev-vdW-DF2": -0.83, "r²SCAN+rVV10": -1.03, "optB88-vdW": -0.9, "RPBE": 0.06, "range": "1.09 eV, 155% of their mean size (0.20 eV without RPBE)", "signs": "differ, but only by RPBE's"}, "formation_energy_eV": {"reaction": "3 CH4(g) + H2O(g) → CH3CH(CH3)OH* + 3 H2(g)", "rev-vdW-DF2": 1.31, "r²SCAN+rVV10": 1.35, "optB88-vdW": 1.22, "RPBE": 2.65, "range": "1.43 eV, 88% of their mean size (0.13 eV without RPBE)", "signs": "agree"}, "desorption": {"about": "Whole, by detailed balance with an ideal gas, assuming that every collision sticks with no barrier, on 15 sites a nm². It may react sooner. The adsorbate's atoms vibrate harmonically on a rigid slab, with imaginary modes and those under 50 cm⁻¹ raised to that, which understates the entropy of what is loosely bound.", "°C": [200, 300, 400], "rev-vdW-DF2_zero_point_change_on_adsorbing_eV": 0.01, "free_energy_of_adsorption_at_10_Pa_eV": {"rev-vdW-DF2": [0.4, 0.65, 0.89], "r²SCAN+rVV10": [0.2, 0.45, 0.69], "optB88-vdW": [0.33, 0.58, 0.82]}, "log10_rate_constant_per_s": {"rev-vdW-DF2": [8.3, 9.7, 10.6], "r²SCAN+rVV10": [6.1, 7.9, 9.1], "optB88-vdW": [7.6, 9.1, 10.1], "range": [2.2, 1.8, 1.5]}, "unbound_at_this_structure_or_too_weakly_bound_for_a_rate_in": ["RPBE"]}, "in_rev-vdW-DF2": {"bonded": "O to 1 Rh", "bonds_to_the_slab_Å": {"O11–Rh(s)": [2.24]}, "own_bonds_Å": {"C1–C5": 1.51, "C5–C7": 1.51, "C5–O11": 1.47}, "bader_charge_e": 0.06, "bader_charges_e": {"C1": 0.03, "C5": 0.42, "C7": 0.02, "O11": -1.02}, "work_function_eV": {"clean": 5.43, "with_it": 4.48}, "d_band_centre_of_the_bonded_atoms_when_clean_eV": -1.77, "largest_move_of_a_slab_atom_Å": 0.07, "wavenumbers_cm-1": "25 40 65 91 122 182 219 266 363 400 489 520 777 885 907 924 1065 1079 1150 1215 1290 1333 1355 1368 1411 1421 1442 1444 2733 2877 2933 2979 3001 3018 3025 3495", "poses_and_their_eV_above_it_on_the_structures_mesh": [["O to 1 Rh", 0.0], ["O to 1 Rh", 0.04]], "structure_Å": "C1 0.00 0.00 3.43; H2 -0.74 0.65 3.91; H3 0.27 -0.82 4.12; H4 -0.48 -0.44 2.53; C5 1.22 0.80 3.04; H6 0.93 1.61 2.33; C7 1.98 1.40 4.20; H8 2.86 1.97 3.85; H9 2.32 0.62 4.90; H10 1.33 2.10 4.75; O11 2.11 -0.11 2.30; H12 3.02 0.26 2.32; Rh(s) 1.97 -0.25 0.07"}, "run_times": ["a search for a fragment's poses with the learned potential PET-MAD (76 atoms): 473 s on 16 vCPUs (AMD EPYC).", "relaxations with a learned potential, and not DFT (76 atoms): 26 s on one shared H100.", "rev-vdW-DF2 relaxation of a slab, 6 runs (64 to 76 atoms): 27 to 361 s each on 16 vCPUs (AMD EPYC).", "rev-vdW-DF2 single point on a slab, with a search for lower electronic states, 3 runs (64 to 76 atoms): 18 to 384 s each on 16 vCPUs (AMD EPYC).", "r²SCAN+rVV10 single point on a slab, with a search for lower electronic states, 2 runs (64 to 76 atoms): 101 to 189 s each on 16 vCPUs (AMD EPYC).", "optB88-vdW single point on a slab, with a search for lower electronic states, 2 runs (64 to 76 atoms): 40 to 83 s each on 16 vCPUs (AMD EPYC).", "RPBE single point on a slab, with a search for lower electronic states, 2 runs (64 to 76 atoms): 29 to 61 s each on 16 vCPUs (AMD EPYC).", "rev-vdW-DF2 force constants of an adsorbate by finite differences in the DFT code, 2 runs (76 atoms): 587 to 773 s each on 16 vCPUs (AMD EPYC)."]}